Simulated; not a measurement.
{"reaction": "InMe2(OSiMe3) → InMe2 + OSiMe3", "what": "Loss of OSiMe3 from dimethyl(trimethylsiloxo)indium as a radical, in the gas", "ligands": {"Me": "methyl", "OSiMe3": "trimethylsiloxo"}, "about": "Each species is calculated as one uncharged molecule in vacuum, in its lowest form found, whatever its form in a real solid, liquid or vapour. Molecules are chosen to fill series, and some have never been made.", "series": ["Loss of OSiMe3 from MMe2(OSiMe3) as a radical, in the gas", "Loss of X from InMe2X as a radical, in the gas", "Loss of OSiMe3 from In(OSiMe3)Z2 as a radical, in the gas"], "method": {"program": "The DFT code, in Gaussian basis sets, with all electrons and scalar relativity (X2C).", "structures": "Shapes, conformers and spins were searched with the learned potential OrbMol-v2. The lowest few of each spin were then relaxed in PBE0-D3(BJ), which also gave the harmonic vibrations. That used x2c-TZVPPall on C and H, and the energies' basis on other atoms.", "energies": "Single points on those structures, each with a search for lower electronic states, in x2c-TZVPPall (quadruple zeta from K on) with added diffuse functions, and with no counterpoise correction. Open shells are unrestricted, and so is a singlet where that lowers it. Each species has the spin that is lowest in ωB97M-V, which is the main method. ωB97M(2) is a double hybrid.", "CCSD(T)": "On restricted Hartree–Fock orbitals, in x2c-TZVPPall, plus MP2's change on going to x2c-QZVPPall with added diffuse functions. Hf to Hg instead have cc-pwCVTZ-PP and cc-pwCVQZ-PP, with core potentials. The valence is correlated, with any shells just under it, and the rest is frozen. It isn't extrapolated to a complete basis.", "thermal_terms": "An ideal gas at 1 bar, of rigid rotors with PBE0-D3(BJ)'s unscaled harmonic vibrations. The entropy of modes under about 100 cm⁻¹ is damped by Grimme's formula. Only one conformer counts, so entropies and free energies of floppy molecules are rough. All the methods share these terms, and the spin–orbit shift.", "charges_and_bond_orders": "Intrinsic charges and spin populations come from the DFT code's own form of intrinsic atomic orbitals, and bond orders are Wiberg–Mayer indices in similar orbitals.", "spin_orbit_coupling": "Its shift is that of self-consistent two-component PBE0, in a triple-zeta basis with spin–orbit core potentials on heavy atoms. A light degenerate radical has its first-order lowering instead, and a free F, Cl or Br atom has its hydride's shift plus that lowering (an atom's from the DFT code's built-in PBE atom)."}, "check_against_measurements": "This reaction counts as unchecked, as the check had too few cases like it. On 36 measured main-group bond enthalpies (nearly all to H, halogens or alkyls, and none of them to Ga or In), ωB97M-V is off by a mean of 10 kJ/mol (3.1%), and passes the marks that were set beforehand.", "check_of_the_search": "Of 139 random reactions that were searched again, with 2.5 times the effort and other random starts, 0 of 263 species and 2 of 32 saddles came out over 4 kJ/mol lower. The largest fall in a barrier was 41 kJ/mol (13%). The reaction enthalpies moved by a mean of 0.1 kJ/mol (0.04%). That leaves out 1 whose repeat hadn't ended.", "products_less_reactants": {"enthalpy_at_298_K_kJ_per_mol": {"ωB97M-V": 410.5, "PBE0-D3(BJ)": 392.2, "r²SCAN-D4": 387.7, "ωB97M(2)": 418.5, "CCSD(T)": 421.3}, "agreement": "The 5 values agree on its sign. They span 34 kJ/mol, or 8% of ωB97M-V's.", "its_parts_kJ_per_mol": {"ωB97M-V electronic energy": 421.3, "spin–orbit shift": -1.0, "PBE0-D3(BJ) zero-point energy": -10.7, "heating to 298 K": 0.9}, "PBE0-D3(BJ)_entropy_at_298_K_J_per_mol_K": 177, "ωB97M-V_Gibbs_energy_at_1_bar_kJ_per_mol": {"298 K": 358, "500 K": 319, "700 K": 280}, "D3(BJ)_dispersion's_part_of_PBE0's_value_kJ_per_mol": 11.8}, "the_broken_bond_in_PBE0-D3(BJ)": {"ligand": "OSiMe3", "distances_Å": {"In–O": 2.006}, "bond_order": 0.72, "relaxed_force_constant_N_per_m": 261, "ligand's_intrinsic_charge_e": -0.53, "ligand's_Bader_charge_e": -0.71, "electronic_energy_to_part_the_unrelaxed_fragments_kJ_per_mol": 423, "their_relaxation_afterwards_kJ_per_mol": {"the rest": -14, "the ligand": -8}}, "ceilings_on_the_rate": {"method": "A rough ceiling, as no path was searched: the equilibrium constant, times the rate at which the two products would rejoin if every collision of hard spheres 5 Å across did so, and at most kT/h. A barrier to rejoining, a change of spin or the need to line up makes the real rate lower, perhaps by powers of ten. It's the forward rate alone, in the high-pressure limit, so a small molecule at a reactor's pressure can be far slower, and a surface far faster. The rates aren't checked against measurements, and an error of 10 kJ/mol changes one 8-fold at 300 °C. The methods share their entropies, whose error can be tenfold too, and isn't in the spread.", "200 °C": {"log10_of_the_rate_per_s": {"ωB97M-V": -26.1, "PBE0-D3(BJ)": -24.1, "r²SCAN-D4": -23.6, "ωB97M(2)": -27.0, "CCSD(T)": -27.3}, "spread_across_methods_in_powers_of_ten": 3.7, "in_ωB97M-V": {"set_by": "the products' parting", "ΔH_kJ_per_mol": 409, "log10_of_the_prefactor_of_exp(−ΔH/RT)_per_s": 19.1}}, "300 °C": {"log10_of_the_rate_per_s": {"ωB97M-V": -18.1, "PBE0-D3(BJ)": -16.4, "r²SCAN-D4": -16.0, "ωB97M(2)": -18.8, "CCSD(T)": -19.1}, "spread_across_methods_in_powers_of_ten": 3.1, "in_ωB97M-V": {"set_by": "the products' parting", "ΔH_kJ_per_mol": 408, "log10_of_the_prefactor_of_exp(−ΔH/RT)_per_s": 19.1}}, "400 °C": {"log10_of_the_rate_per_s": {"ωB97M-V": -12.5, "PBE0-D3(BJ)": -11.1, "r²SCAN-D4": -10.8, "ωB97M(2)": -13.1, "CCSD(T)": -13.4}, "spread_across_methods_in_powers_of_ten": 2.6, "in_ωB97M-V": {"set_by": "the products' parting", "ΔH_kJ_per_mol": 407, "log10_of_the_prefactor_of_exp(−ΔH/RT)_per_s": 19.0}}}, "species": [{"species": "InMe2(OSiMe3)", "name": "dimethyl(trimethylsiloxo)indium", "formula": "C5H15InOSi", "spin": "singlet", "starts_relaxed": {"by the learned potential": 32, "by DFT, until clearly higher": 3}, "in_PBE0-D3(BJ)": {"bonds_to_the_centre": [{"ligand": "Me", "count": 2, "distances_Å": {"In–C": 2.142}, "bond_order": 0.85, "relaxed_force_constant_N_per_m": 194, "ligand's_intrinsic_charge_e": -0.29}, {"ligand": "OSiMe3", "count": 1, "distances_Å": {"In–O": 2.006}, "bond_order": 0.72, "relaxed_force_constant_N_per_m": 261, "ligand's_intrinsic_charge_e": -0.53}], "angles_degrees": {"C–In–C": [140], "C–In–O": [108, 112]}, "centre's_charge_e": {"intrinsic": 1.12, "Bader": 1.41}, "dipole_moment_D": 2.64, "highest_filled_level_eV": -7.21, "orbital_gap_eV": 6.3, "zero_point_energy_kJ_per_mol": 487.3, "entropy_at_298_K_J_per_mol_K": 530, "strongest_harmonic_infrared_bands_[cm⁻¹,km/mol]": [[747, 141], [849, 206], [985, 578], [1267, 132], [3119, 49]], "atoms_Å": "In 0.000 0.000 0.000; C 0.321 -2.075 -0.425; H -0.509 -2.444 -1.029; H 1.253 -2.243 -0.963; H 0.336 -2.633 0.512; C 0.743 1.917 -0.576; H 1.321 2.333 0.251; H 1.373 1.869 -1.462; H -0.105 2.576 -0.762; C -3.666 0.376 3.149; Si -2.405 -0.688 2.268; C -1.379 -1.612 3.541; C -3.301 -1.951 1.205; O -1.453 0.267 1.357; H -3.172 1.116 3.783; H -4.325 -0.224 3.782; H -4.287 0.915 2.430; H -0.833 -0.914 4.181; H -0.647 -2.267 3.060; H -2.004 -2.236 4.184; H -3.904 -1.457 0.438; H -2.597 -2.618 0.702; H -3.971 -2.572 1.805"}}, {"species": "InMe2", "name": "dimethylindium", "formula": "C2H6In", "spin": "doublet", "⟨S²⟩_in_ωB97M-V": 0.754, "starts_relaxed": {"by the learned potential": 16, "by DFT, until clearly higher": 1}, "in_PBE0-D3(BJ)": {"bonds_to_the_centre": [{"ligand": "Me", "count": 2, "distances_Å": {"In–C": 2.196}, "bond_order": 0.87, "relaxed_force_constant_N_per_m": 154, "ligand's_intrinsic_charge_e": -0.31}], "angles_degrees": {"C–In–C": [118]}, "centre's_charge_e": {"intrinsic": 0.63, "Bader": 0.77}, "centre's_intrinsic_spin_population": 0.71, "dipole_moment_D": 0.25, "highest_filled_level_eV": -4.88, "orbital_gap_eV": 2.68, "zero_point_energy_kJ_per_mol": 181.3, "entropy_at_298_K_J_per_mol_K": 340, "strongest_harmonic_infrared_bands_[cm⁻¹,km/mol]": [[467, 48], [718, 47], [3043, 39], [3134, 24], [3164, 14]], "atoms_Å": "In 0.000 0.000 0.000; C 1.225 0.946 -1.559; H 1.843 1.720 -1.097; H 1.878 0.186 -1.992; H 0.613 1.384 -2.345; C 0.968 -0.555 1.892; H 0.259 -0.539 2.718; H 1.372 -1.564 1.794; H 1.788 0.138 2.093"}}, {"species": "OSiMe3", "name": "trimethylsiloxyl radical", "formula": "C3H9OSi", "smiles": "C[Si](C)(C)[O]", "spin": "doublet", "⟨S²⟩_in_ωB97M-V": 0.754}], "run_times": ["search over shapes, conformers and spins, with the learned potential OrbMol-v2, 3 runs (9 to 23 atoms): 21 to 157 s each on 4 vCPUs (AMD EPYC).", "PBE0-D3(BJ) relaxations and vibrations, in the DFT code (23 atoms): 577 s on 8 vCPUs (AMD EPYC).", "single points in four functionals, with PBE0's charges and bond orders, in the DFT code (23 atoms): 214 s on 8 vCPUs (AMD EPYC).", "PBE0-D3(BJ) relaxations and vibrations, in the DFT code, 2 runs (9 to 14 atoms): 65 to 76 s each on 4 vCPUs (AMD EPYC).", "single points in four functionals, with PBE0's charges and bond orders, in the DFT code, 2 runs (9 to 14 atoms): 70 to 90 s each on 4 vCPUs (AMD EPYC).", "PBE0 single points without and with spin–orbit coupling, in the DFT code (23 atoms): 16 s on 8 vCPUs (AMD EPYC).", "CCSD(T) in a triple-zeta basis, and MP2 in a quadruple-zeta one, in the DFT code (23 atoms): 587 s on 32 vCPUs (AMD EPYC).", "PBE0 single points without and with spin–orbit coupling, in the DFT code, 2 runs (9 to 14 atoms): 22 to 49 s each on 4 vCPUs (AMD EPYC).", "CCSD(T) in a triple-zeta basis, and MP2 in a quadruple-zeta one, in the DFT code (9 atoms): 49 s on 8 vCPUs (AMD EPYC).", "CCSD(T) in a triple-zeta basis, and MP2 in a quadruple-zeta one, in the DFT code (14 atoms): 172 s on 16 vCPUs (AMD EPYC).", "PBE0-D3(BJ) single points of the two unrelaxed fragments, in the DFT code (14 atoms): 12 s on 8 vCPUs (AMD EPYC)."]}